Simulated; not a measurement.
{"formula": "GdNi", "space_group": "Cmcm", "property": "relaxed structure and formation energy", "method": {"name": "r²SCAN", "program": "dft", "known_error": "On alloys and other crystals with few anions or none in our tests, it missed measured formation enthalpies by 0.05 eV per atom and volumes by 1.5% on average. Its competing phases and elements may have used one too. Put on one zero, their energies agreed within 0.13 meV per atom in nine of ten, but about one magnetic run in fifty ended in another state."}, "notes": ["A learned potential took the relaxation's first steps, and DFT finished it. No distortion of lower symmetry was looked for, except any that an order of spins or orbitals brings, so the crystal may be unstable against one.", "The hull is built from a list of measured and predicted phases of these elements, in the same method. Most of those were relaxed by a learned potential and then loosely by DFT, which in a few left the potential's cell as it was.", "In our tests the cohesive energies of 22 transition metals missed by 0.4 eV per atom on average, and a compound carries its elements' errors in proportion.", "The states at the Fermi level are averaged over about 0.1 eV.", "The formation energy is relative to ferromagnetic hcp Gd and ferromagnetic fcc Ni.", "r²SCAN can choose the wrong magnetic order in a metal."], "caution": "Some of these results are doubtful; see the notes after them.", "structure": {"cell": {"a": 3.773, "b": 10.36, "c": 4.166}, "sites": [["Gd", "4c", 0, 0.1393, 0.25], ["Ni", "4c", 0, 0.4311, 0.25]], "relaxed_in": "r²SCAN", "before_relaxation": {"source": "a measured one from the Crystallography Open Database", "space_group": "Cmcm", "cell": {"a": 3.778, "b": 10.365, "c": 4.221}, "sites": [["Gd", "4c", 0, 0.14, 0.25], ["Ni", "4c", 0, 0.428, 0.25]]}}, "values": {"formation_energy_eV_per_atom": -0.315, "energy_above_hull_meV_per_atom": 0, "cohesive_energy_eV_per_atom": 4.65, "band_gap_eV": 0.0, "states_at_fermi_level_per_eV_per_atom": 0.69, "unenhanced_sommerfeld_coefficient_mJ_per_K2_per_mol_of_atoms": 1.62, "density_g_per_cm3": 8.81, "volume_Å3_per_atom": 20.36, "magnetic_order": "ferromagnetic", "kind_of_order_is_decided_in_this_method": true, "net_moment_μB_per_formula_unit": 7.44, "dimensions_of_bonding": 3, "is_polar": false, "nearest_neighbours_Å": {"Ni–Ni": 2.53, "Gd–Ni": 2.87}, "neighbours": {"Gd": "7 Ni (2 at 2.87, 4 at 2.90 and 1 at 3.02 Å) and 8 Gd (2 at 3.56, 4 at 3.63 and 2 at 3.77 Å)", "Ni": "2 Ni at 2.53 Å (111° apart) and 7 Gd (2 at 2.87, 4 at 2.90 and 1 at 3.02 Å)"}, "lowest_mixture_of_other_formulas": [{"formula": "Gd3Ni2", "space_group": "C2/m", "share_of_atoms": 0.5, "formation_energy_eV_per_atom": -0.257}, {"formula": "Gd2Ni3", "space_group": "Cmce", "share_of_atoms": 0.5, "formation_energy_eV_per_atom": -0.321, "structure_is_by_analogy": true}], "energy_above_that_mixture_meV_per_atom": -26}, "measured": ["Measured at an unlisted temperature: a = 3.778 Å, b = 10.365 Å and c = 4.221 Å (Blanco et al., Journal of Physics: Condensed Matter 4, 8233, 1992; COD 1539780). The relaxed volume is 1.5% smaller. In the measured cell, the relaxed fractional coordinates put every atom within 0.04 Å of its measured place.", "The measured enthalpy of formation is −0.31 eV per atom, by direct synthesis calorimetry, taken here to be of the form with space group Cmcm (Guo and Kleppa, Journal of Alloys and Compounds, 1998).", "The measured magnetic order is ferrimagnetic, with small Ni moments opposite to those of Gd, at 25 K, by x-ray magnetic circular dichroism, on a polycrystal (Chuang et al., Physical Review B, 2020).", "The measured net moment is 7.2 μB per formula unit (quoted by Chuang et al., Physical Review B, 2020).", "The measured ordered moment of its Ni atoms is about 0.12 μB, spin and orbital parts together, opposite to the Gd moments, at 25 K, by x-ray magnetic circular dichroism, on a polycrystal (Chuang et al., Physical Review B, 2020).", "The measured Curie temperature of its Gd atoms is 69 K, by magnetisation measurements, on a polycrystal (Chuang et al., arXiv:1911.05306, 2019).", "The measured valence of the f ion is 3.00, at 25 K, by x-ray absorption, on a polycrystal (Chuang et al., arXiv:1911.05306, 2019).", "The measured binding energy of the core level of its Ni atoms is 852.78 eV, for the 2p3/2 line, counted from the Fermi level, at 80 K, by hard x-ray photoemission, on a polycrystal (Chuang et al., Physical Review B, 2020).", "A measured enthalpy of formation is usually for about 298 K, and from the elements in their standard states. It includes zero-point motion and the heat that the compound and its elements take up from 0 K, which a calculated formation energy leaves out.", "A real order can be non-collinear, or repeat over a longer distance than any of the few arrangements that are calculated.", "A measured moment includes the orbital part, which a calculation without spin–orbit coupling leaves out.", "An ordered moment that is measured by neutrons includes the orbital part, and in an antiferromagnet is lowered by zero-point fluctuations of the spins, while a calculated one is the spin within a sphere.", "Measured: density 8705 kg/m³ (CrB type, polycrystal).", "Measured: density 8705 kg/m³, or 8.705 g/cm³ (CrB type, polycrystal).", "Measured: formation enthalpy -60 kJ/mol (298 K, high temperature calorimetry).", "Measured: formation enthalpy -60.6 kJ/mol (powder, direct synthesis calorimetry).", "Measured: saturation moment per atom 3.7 μB (bulk magnetization).", "Measured: saturation moment per atom 3.6 μB (orthorhombic CrB type, earlier magnetization measurement).", "Measured: volume 20.66 Å³/atom (diffraction).", "Measured: volume 20.62 Å³/atom (diffraction)."], "notes_on_the_results": {"notes": ["Another structure of this formula, one built by analogy with a form of TbNi, in space group Pnma, lies 1 meV per atom above the crystal, which counts as a tie, and has nearly the same volume.", "The relaxed crystal is itself among the listed phases, one from the Materials Project, and the Materials Project or the COD lists a sample in its space group."]}, "run_times": {"relaxation_and_ground_state": ["r²SCAN single point, 13 runs (spin-polarised): from 4 s (4 atoms, 120 k-points) to 2.3 min (8 atoms, 1,280 k-points) on 4 vCPUs, summing to 6.6 min.", "r²SCAN relaxation, 3 runs (spin-polarised, 6 steps): from 28 s (8 atoms, 240 k-points) to 92 s (4 atoms, 2,560 k-points) on 4 vCPUs, summing to 2.5 min.", "r²SCAN single point with band energies (4 atoms, 2,560 k-points, bands at 428 k-points, spin-polarised): 60 s on 4 vCPUs (Intel Xeon 6975P-C).", "Together these used 41 vCPU-minutes."]}}